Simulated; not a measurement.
{"material": "amorphous SiO₂/largely crystalline HfO₂ with an oxide layer of 50% Ce and 50% Ga", "family": "dipole layers between amorphous silica and largely crystalline hafnia", "design": {"dopant": "Ce", "codopant": "Ga", "share": 50}, "added_cations_1e14_per_cm2": {"Ce": 3.63, "Ga": 3.63}, "method": "Learned potentials made this structure. NEP89 quenched the two films, and PET-MAD relaxed them, and then, with every mass set to 25 u, melted the middle of the stack at 5000 K, held it at 3200 K for 4.5 ps, cooled it to 1400 K in 9 ps and then to 100 K, and relaxed it. r²SCAN at 500 eV (PAW, Γ point, dipole correction) then relaxed it for up to 12 steps, towards 0.12 eV/Å. Atoms tagged 0 stayed where the potentials put them, and those tagged 2 moved as one body. The undoped stacks' and crystalline oxides' values were calculated beforehand in the DFT code, with the same PAW files. A threshold shift is the vacuum step of a blank, which is the same stack with a layer of HfO₂, less this stack's.", "check_against_measurements": "This method missed its check: for six elements, differences between mean shifts were 0.32 V off, where 0.25 was allowed and predicting no change gives 0.44. That supports a large change's direction, and not its size. The other quantities are unchecked. No measured shift was compared for Ce. No measured shift was compared for Ga.", "limits": "There is no silicon channel, gate metal or fixed charge, and the layer was put at the interface by hand. The potentials have no explicit long-range electrostatics. PET-MAD's energies favour large dipoles more than r²SCAN's do, so it probably exaggerates differences between layers. The slab's free faces can set its gap. The melt's height is fixed by an assumed volume for each oxide, which the added thickness mostly repeats.", "note": "This is one small glass. Its step scatters from glass to glass by 0.6 to 1.2 V, depending on the layer, so only the mean of many is a prediction. A state's shares are as the DFT code divides it among the atoms, and another division would give other shares.", "zero_of_the_shifts": "The blank only adds HfO₂ to HfO₂, which should shift nothing, yet its vacuum step lies 0.26 ± 0.05 V from that of the stack with no layer, for an unknown cause. So the zero of these shifts is unsure by about that much, and those from the blank were mostly more negative than the measured ones. This layer's mean shift is negative from the blank and positive from the stack with no layer, so the calculation doesn't show which way it moves a threshold.", "threshold_shift_of_all_cells_V": {"mean": -0.253, "standard_error": 0.059, "cells": 126, "mean_from_the_stack_with_no_layer": 0.024}, "r2SCAN": {"vacuum_step_hafnia_less_silica_eV": -2.26, "slab_gap_eV": 1.162, "highest_filled_state_shares": {"O": 0.95, "Si": 0.0, "Hf": 0.03, "Ga": 0.01, "Ce": 0.0}, "lowest_empty_state_shares": {"O": 0.06, "Si": 0.0, "Hf": 0.0, "Ga": 0.0, "Ce": 0.94}, "threshold_shift_V": 1.17, "largest_force_left_eV_per_angstrom": 0.095, "dopants": {"Ce": {"effective_coordination_number": 5.77, "oxygen_bond_angstrom": 2.29, "share_of_its_oxygens_on_Si": 0.11, "share_of_its_oxygens_on_Hf": 0.74}, "Ga": {"effective_coordination_number": 4.17, "oxygen_bond_angstrom": 1.885, "share_of_its_oxygens_on_Si": 0.17, "share_of_its_oxygens_on_Hf": 0.78}}, "Si_O_Si_bridges": 45, "oxygens_on_one_Si": 6, "O_O_bonds": 0}, "structure_from_the_learned_potentials": {"cell_angstrom": [10.5, 10.5, 29.0], "elements": "O O O Si O O Si Si O O O O O O Si O O Si Si O O O Si O O Si Si Si Si O O O Si Si O O O O O O O O O Si O Si O O O O O O Si Si Si O Si O Si O Si O O Si O Si Si O O O O O O O Hf Hf O O O Hf O O O Hf O Hf Hf O O O O Hf O Hf O O Hf O Hf O Hf O O Hf O Hf O O O O O O Hf O O O O Hf Hf Hf O O O O O Hf O Hf O O O Hf Hf Hf O O Hf O Hf O O O O O O O O O Ga Ga O O Ce O Ga O O Ce Ce Ce O O O O O Ga", "tags": "0101010001001100011110011111000000101000011100110011001110000000111100112121111221111222211111112111122221221222211122112221111212112112212211211111111111111111111111", "positions_angstrom": [[1.491, 1.993, 8.739], [2.202, 4.241, 10.23], [9.067, 2.102, 5.233], [6.394, 9.352, 10.525], [9.126, 8.83, 7.391], [2.844, 4.21, 12.787], [10.117, 4.784, 8.115], [3.852, 3.66, 6.402], [1.049, 8.034, 7.457], [5.522, 8.417, 9.606], [8.272, 7.332, 5.39], [5.706, 0.946, 7.96], [7.203, 2.089, 9.792], [0.565, 10.096, 8.717], [5.2, 6.271, 7.016], [8.322, 10.027, 5.195], [3.523, 3.583, 7.962], [1.326, 0.617, 9.665], [1.824, 4.831, 11.731], [0.273, 4.447, 12.084], [0.221, 0.555, 13.569], [2.605, 4.09, 5.49], [10.39, 8.672, 8.393], [2.778, 0.086, 10.248], [9.085, 6.459, 11.644], [7.057, 2.916, 11.207], [0.4, 10.126, 12.27], [9.509, 4.96, 11.202], [1.323, 4.971, 5.864], [8.034, 4.657, 5.587], [4.728, 7.453, 6.011], [4.507, 6.543, 8.464], [7.152, 0.854, 8.711], [3.943, 8.838, 6.306], [3.081, 7.907, 10.341], [4.949, 4.838, 6.312], [10.064, 4.917, 9.68], [9.481, 3.463, 7.411], [6.614, 1.457, 5.514], [8.233, 0.871, 7.492], [0.058, 4.29, 5.125], [7.477, 10.058, 9.567], [5.504, 0.212, 19.701], [4.086, 7.955, 9.107], [1.112, 4.947, 7.492], [1.286, 8.006, 5.845], [0.452, 0.704, 11.034], [3.882, 2.252, 10.114], [4.82, 10.1, 5.88], [6.773, 6.34, 7.278], [8.284, 3.962, 11.266], [9.76, 8.056, 9.76], [9.26, 3.594, 5.794], [5.319, 1.043, 6.37], [2.734, 3.05, 9.249], [7.361, 8.397, 11.408], [3.966, 0.888, 11.029], [9.29, 6.03, 7.475], [9.034, 8.709, 5.766], [0.013, 8.662, 5.117], [8.076, 6.075, 6.394], [2.578, 8.879, 5.456], [1.52, 6.485, 5.367], [8.101, 0.973, 5.869], [1.642, 1.45, 16.0], [2.648, 7.864, 11.914], [8.96, 8.01, 11.208], [7.543, 8.686, 16.543], [3.565, 8.89, 7.886], [4.25, 2.17, 5.974], [5.34, 10.48, 11.096], [9.645, 9.111, 12.162], [6.934, 5.347, 23.177], [2.696, 0.748, 19.812], [4.222, 5.584, 23.277], [4.325, 8.969, 19.469], [5.962, 3.07, 16.46], [3.283, 9.26, 21.212], [5.058, 3.497, 14.234], [4.338, 1.682, 23.316], [8.246, 0.233, 23.319], [10.361, 8.101, 17.741], [3.141, 9.713, 15.516], [1.282, 6.75, 18.412], [7.88, 5.262, 17.154], [7.003, 7.275, 22.49], [1.44, 3.54, 21.708], [5.3, 7.297, 23.71], [0.02, 3.465, 23.296], [2.765, 5.434, 17.862], [5.306, 8.951, 17.528], [6.362, 7.137, 17.655], [0.663, 5.706, 16.501], [10.207, 1.361, 15.262], [8.259, 1.358, 20.981], [0.082, 7.187, 20.119], [9.596, 9.055, 23.112], [5.232, 6.635, 15.788], [9.27, 5.284, 15.686], [7.707, 4.189, 20.049], [9.282, 8.594, 19.473], [8.062, 8.033, 23.883], [8.349, 6.157, 21.346], [9.212, 5.084, 22.871], [5.729, 1.931, 21.883], [9.462, 1.348, 19.334], [2.752, 2.091, 22.235], [4.932, 5.371, 21.462], [0.2, 10.205, 19.646], [2.368, 4.997, 22.714], [3.016, 10.474, 23.476], [8.521, 8.988, 21.402], [6.424, 3.853, 21.729], [5.577, 0.38, 15.19], [5.387, 5.182, 17.893], [2.494, 6.492, 20.232], [10.295, 6.744, 23.356], [4.211, 8.911, 22.946], [1.219, 3.865, 17.22], [7.0, 2.626, 14.444], [4.669, 3.632, 23.791], [5.53, 10.492, 23.437], [8.057, 3.271, 22.775], [5.094, 7.159, 19.316], [0.061, 4.938, 18.715], [6.919, 3.772, 18.216], [10.33, 3.396, 15.802], [9.423, 1.776, 22.653], [5.251, 3.256, 19.578], [0.244, 0.327, 23.264], [8.298, 10.212, 18.722], [4.693, 4.649, 15.988], [6.866, 0.091, 21.811], [3.897, 5.178, 19.53], [10.204, 10.188, 16.324], [2.915, 7.325, 23.172], [1.725, 0.195, 21.743], [3.937, 1.205, 17.545], [1.332, 6.802, 21.965], [5.836, 8.746, 21.543], [0.282, 1.867, 21.103], [0.02, 4.991, 21.319], [0.874, 8.771, 22.079], [8.004, 2.121, 18.103], [2.571, 8.585, 18.415], [3.874, 7.959, 12.985], [8.072, 4.209, 14.458], [7.948, 7.177, 18.948], [9.233, 5.563, 19.835], [4.36, 3.311, 12.476], [3.013, 3.654, 16.11], [3.814, 1.476, 12.552], [3.694, 1.494, 15.388], [1.857, 6.448, 11.926], [4.269, 1.66, 19.373], [7.153, 2.011, 12.567], [5.688, 3.76, 11.35], [4.678, 8.655, 14.884], [6.788, 0.221, 17.179], [1.662, 0.03, 17.846], [2.594, 3.741, 20.037], [9.288, 7.127, 15.053], [0.462, 2.099, 18.212], [1.687, 9.128, 12.282], [8.174, 1.326, 15.419], [9.38, 8.516, 16.179]]}, "structure_after_r2SCAN": {"cell_angstrom": [10.5, 10.5, 29.0], "elements": "O O O Si O O Si Si O O O O O O Si O O Si Si O O O Si O O Si Si Si Si O O O Si Si O O O O O O O O O Si O Si O O O O O O Si Si Si O Si O Si O Si O O Si O Si Si O O O O O O O Hf Hf O O O Hf O O O Hf O Hf Hf O O O O Hf O Hf O O Hf O Hf O Hf O O Hf O Hf O O O O O O Hf O O O O Hf Hf Hf O O O O O Hf O Hf O O O Hf Hf Hf O O Hf O Hf O O O O O O O O O Ga Ga O O Ce O Ga O O Ce Ce Ce O O O O O Ga", "tags": "0101010001001100011110011111000000101000011100110011001110000000111100112121111221111222211111112111122221221222211122112221111212112112212211211111111111111111111111", "positions_angstrom": [[1.491, 1.993, 8.739], [2.229, 4.199, 10.236], [9.067, 2.102, 5.233], [6.441, 9.311, 10.504], [9.126, 8.83, 7.391], [2.937, 4.098, 12.781], [10.117, 4.784, 8.115], [3.852, 3.66, 6.402], [1.049, 8.034, 7.457], [5.566, 8.379, 9.585], [8.272, 7.332, 5.39], [5.706, 0.946, 7.96], [7.241, 2.135, 9.697], [0.534, 10.123, 8.635], [5.2, 6.271, 7.016], [8.322, 10.027, 5.195], [3.523, 3.583, 7.962], [1.339, 0.582, 9.597], [1.889, 4.738, 11.75], [0.332, 4.37, 12.103], [0.396, 0.391, 13.498], [2.605, 4.09, 5.49], [10.39, 8.672, 8.393], [2.799, 0.018, 10.12], [9.094, 6.365, 11.617], [7.129, 2.81, 11.172], [0.52, 9.961, 12.205], [9.557, 4.864, 11.214], [1.323, 4.971, 5.864], [8.034, 4.657, 5.587], [4.728, 7.453, 6.011], [4.507, 6.543, 8.464], [7.152, 0.854, 8.711], [3.943, 8.838, 6.306], [3.086, 7.856, 10.292], [4.949, 4.838, 6.312], [10.082, 4.855, 9.686], [9.481, 3.463, 7.411], [6.614, 1.457, 5.514], [8.233, 0.871, 7.492], [0.058, 4.29, 5.125], [7.503, 10.071, 9.576], [5.863, -0.625, 19.434], [4.113, 7.955, 9.085], [1.112, 4.947, 7.492], [1.286, 8.006, 5.845], [0.504, 0.551, 10.994], [3.876, 2.214, 10.139], [4.82, 10.1, 5.88], [6.773, 6.34, 7.278], [8.356, 3.842, 11.332], [9.816, 8.033, 9.767], [9.26, 3.594, 5.794], [5.319, 1.043, 6.37], [2.746, 3.024, 9.242], [7.431, 8.367, 11.382], [3.963, 0.787, 10.953], [9.29, 6.03, 7.475], [9.034, 8.709, 5.766], [0.013, 8.662, 5.117], [8.076, 6.075, 6.394], [2.578, 8.879, 5.456], [1.52, 6.485, 5.367], [8.101, 0.973, 5.869], [1.915, 0.599, 15.813], [2.737, 7.728, 11.861], [9.015, 7.919, 11.199], [7.825, 7.86, 16.277], [3.565, 8.89, 7.886], [4.25, 2.17, 5.974], [5.344, 10.412, 11.044], [9.772, 8.934, 12.198], [7.267, 4.475, 22.887], [3.046, -0.14, 19.483], [4.555, 4.712, 22.987], [4.668, 8.149, 19.213], [6.204, 2.314, 16.259], [3.601, 8.395, 20.931], [5.257, 3.003, 14.141], [4.672, 0.81, 23.026], [8.579, -0.639, 23.029], [10.739, 7.316, 17.455], [3.35, 8.943, 15.449], [1.653, 5.956, 18.094], [8.246, 4.46, 16.92], [7.337, 6.403, 22.2], [1.773, 2.668, 21.417], [5.634, 6.425, 23.42], [0.353, 2.593, 23.006], [3.261, 4.629, 17.519], [5.625, 8.154, 17.274], [6.712, 6.328, 17.426], [1.103, 4.952, 16.292], [10.348, 0.736, 15.284], [8.585, 0.49, 20.703], [0.433, 6.327, 19.811], [9.93, 8.183, 22.822], [5.491, 5.86, 15.632], [9.668, 4.561, 15.486], [8.071, 3.306, 19.771], [9.645, 7.758, 19.208], [8.396, 7.161, 23.593], [8.682, 5.285, 21.056], [9.546, 4.212, 22.58], [6.062, 1.059, 21.593], [9.764, 0.457, 19.057], [3.086, 1.219, 21.944], [5.266, 4.499, 21.172], [0.534, 9.349, 19.37], [2.701, 4.125, 22.424], [3.35, 9.602, 23.186], [8.854, 8.116, 21.111], [6.757, 2.981, 21.438], [5.773, -0.476, 14.935], [5.793, 4.392, 17.753], [2.835, 5.616, 19.941], [10.629, 5.872, 23.066], [4.545, 8.039, 22.656], [1.558, 3.038, 17.102], [7.212, 2.069, 14.28], [5.003, 2.76, 23.501], [5.863, 9.62, 23.146], [8.39, 2.399, 22.485], [5.448, 6.36, 19.077], [0.39, 4.112, 18.439], [7.283, 2.954, 17.943], [10.638, 2.698, 15.714], [9.757, 0.904, 22.363], [5.581, 2.408, 19.317], [0.578, -0.545, 22.974], [8.592, 9.334, 18.453], [4.84, 3.934, 15.969], [7.199, -0.781, 21.52], [4.244, 4.323, 19.294], [10.402, 9.439, 16.137], [3.248, 6.453, 22.882], [2.059, -0.677, 21.453], [4.355, 0.356, 17.248], [1.665, 5.93, 21.675], [6.17, 7.874, 21.253], [0.613, 1.007, 20.804], [0.362, 4.127, 21.033], [1.207, 7.899, 21.789], [8.296, 1.244, 17.82], [2.933, 7.71, 18.126], [4.04, 7.69, 12.831], [8.433, 3.512, 14.295], [8.323, 6.329, 18.675], [9.566, 4.737, 19.545], [4.412, 3.124, 12.458], [3.246, 2.747, 15.91], [3.784, 1.284, 12.51], [3.908, 0.743, 15.076], [1.9, 6.352, 11.927], [4.609, 0.809, 19.065], [7.238, 1.689, 12.356], [5.764, 3.636, 11.397], [4.924, 7.897, 14.783], [7.055, -0.576, 16.914], [2.001, -0.871, 17.502], [2.856, 2.886, 19.644], [9.658, 6.38, 14.812], [0.693, 1.245, 17.891], [1.85, 9.026, 12.283], [8.312, 0.628, 15.179], [9.674, 7.759, 15.934]]}, "run_times": ["melt and quench of 2 cells with the learned potential PET-MAD, 64 runs (166 atoms): 2,570 to 5,156 s each on 4 vCPUs (AMD EPYC, Intel Xeon).", "r²SCAN relaxation, 128 runs (166 atoms): 388 to 4,850 s each on 16 vCPUs (AMD EPYC, Intel Xeon).", "HSE06 single point, 4 runs (166 atoms): 879 to 1,239 s each on 16 vCPUs (AMD EPYC, Intel Xeon)."]}